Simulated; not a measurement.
{"formula": "La2Pt4SnGe3", "space_group": "P-4m2", "property": "electric field gradients and quadrupole couplings", "method": {"name": "r²SCAN", "program": "dft", "known_error": "These runs use's own PAW data, which differ from the ground state's."}, "notes": ["The gradients are for atoms at rest. Vzz is the tensor's principal value of largest size. A coupling is the size of eQVzz/h, for the isotope's tabulated quadrupole moment Q (Stone, IAEA, INDC(NDS)-0833, 2021). A site's number counts its element's sites in the structure's order.", "Spin–orbit coupling is left out, which can move the gradients at and beside Pt and Sn. In our tests it moved some heavy elements' by next to nothing, and Bi's in Bi₂Se₃ by over half."], "caution": "Some of these results are doubtful; see the notes after them.", "structure": {"cell": {"a": 4.435, "c": 10.312}, "sites": [["La", "2g", 0, 0.5, 0.2425], ["Pt", "1a", 0, 0, 0], ["Pt", "1b", 0.5, 0.5, 0], ["Pt", "2g", 0, 0.5, 0.6377], ["Sn", "1c", 0.5, 0.5, 0.5], ["Ge", "1d", 0, 0, 0.5], ["Ge", "2g", 0, 0.5, 0.8769]], "relaxed_in": "r²SCAN", "starting_structure": "a calculated one from the Alexandria database"}, "values": {"sites": {"La": {"Vzz_1e21_V_per_m2": 4.94, "asymmetry": 0.3, "isotope": "139La", "quadrupole_coupling_size_MHz": 24.6, "highest_NQR_line_MHz": 5.22}, "Pt1": {"Vzz_1e21_V_per_m2": 1.69, "asymmetry": 0.0, "Vzz_axis": "along c"}, "Pt2": {"Vzz_1e21_V_per_m2": 1.22, "asymmetry": 0.0, "Vzz_axis": "along c"}, "Pt3": {"Vzz_1e21_V_per_m2": 4.24, "asymmetry": 0.08, "Vzz_axis": "at right angles to c"}, "Sn": {"Vzz_1e21_V_per_m2": -13.7, "asymmetry": 0.0}, "Ge1": {"Vzz_1e21_V_per_m2": -6.89, "asymmetry": 0.0, "isotope": "73Ge", "quadrupole_coupling_size_MHz": 32.6, "highest_NQR_line_MHz": 5.44}, "Ge2": {"Vzz_1e21_V_per_m2": -1.55, "asymmetry": 0.13, "isotope": "73Ge", "quadrupole_coupling_size_MHz": 7.34, "highest_NQR_line_MHz": 1.22}}}, "ground_state": {"method": "r²SCAN", "program": "dft", "energy_above_hull_meV_per_atom": 35, "magnetic_order": "none"}, "notes_on_the_results": {"notes": ["At Pt2, a coarser mesh of k-points changes the gradient by 10%.", "By Löwdin's projections in the DFT code, Pt1's d orbitals hold 9.01 electrons, and dxy + dx²−y² − (dxz + dyz)/2 − dz² is 0.00, with z along the axis of Vzz; Pt2's d orbitals hold 9.01 electrons, and dxy + dx²−y² − (dxz + dyz)/2 − dz² is 0.00, with z along the axis of Vzz; Pt3's d orbitals hold 8.99 electrons, and dxy + dx²−y² − (dxz + dyz)/2 − dz² is +0.01, with z along the axis of Vzz. These counts move charge from anions to cations, so they compare only between sites with like neighbours, and to about 0.03 electron. A positive imbalance makes Vzz more positive, but uneven p orbitals, which aren't counted, often outweigh it.", "The gradient at Pt1, Pt2 and Pt3 is what is left of large parts that cancel.", "At La, Sn, Ge1 and Ge2, a coarser mesh of k-points may change the gradient by up to a quarter, or by 0.04 × 10²¹ V/m² where it is small.", "We haven't compared a gradient at Pt1, Pt2 and Pt3 with measurement, so the known error doesn't cover it."]}, "run_times": {"this_property": ["r²SCAN single point with electric field gradients (10 atoms, 1,960 k-points): 2.5 min on 4 vCPUs (Intel Xeon).", "r²SCAN single point with electric field gradients on a coarser k-mesh as a check (10 atoms, 968 k-points): 79 s on 4 vCPUs (Intel Xeon).", "r²SCAN single point (10 atoms, 432 k-points): 46 s on 4 vCPUs (AMD EPYC).", "Together these used 19 vCPU-minutes."]}}